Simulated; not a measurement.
{"film": "amorphous In–Zn oxide (In:Zn = 1:3)", "defect": "one H in an oxygen vacancy", "method": "Plane-wave PAW DFT in VASP 6.6.1, with the potentials In_d, Ga_d_GW, Zn, O and H, at 450 eV, in a periodic amorphous cell of about 72 metal atoms, made self-consistent at the one k-point (¼, ¼, ¼). Each run begins with a rough one in PBEsol, which in a charged cell gives a BRMIX warning, as it starts from neutral atoms. Every run is a single point at a structure that r²SCAN relaxed in our DFT code, in a cell that a learned potential had quenched. A defect's structure is a minimum from a search about one site. It needn't be the lowest there, nor its charge the stable one. The cell has one defect for about 100 O, and a uniform background cancels any charge. Its O are matched to the perfect film's by the least movement, which also names any vacant site, and a distance from the defect is from the nearest of that site and its H. r²SCAN and LAK are meta-GGAs, and HSE06 is a screened hybrid. A shift is a core electron's binding energy, as XPS sees it, less its element's mean in the perfect cell. An initial-state shift has no hole, and is that of the depth of r²SCAN's 1s level, for the metals too. A shift with the hole comes from the cost in total energy of taking an electron from one atom's O 1s, In 3d, Ga 2p or Zn 2p shell and out of the cell, while the valence electrons relax, without spin, and the atoms and the other core electrons are held. That cost less the 1s level's depth is set against its mean over eight O, or two atoms of that metal, drawn at random from the perfect cell, and the difference is added to the initial-state shift. A defect's cell is aligned with the perfect one on the levels of the half of the atoms that lie furthest from the defect. The atoms described are any hydroxyl's O, the nearest metal to any H on metal and, where electrons are trapped, the nearby metal or pair of metals whose spheres gain most s electrons in r²SCAN. Beside an H, those must also match the metals that hold the electrons in our DFT code. If that leaves no O or no metal, the most changed one is added, which is that within 4 Å whose 1s level the defect moves most, up or down. In, Ga and Zn count as bonded to O within 2.65, 2.35 and 2.5 Å, and to H within 2.45, 2.2 and 2.25, and H to O within 1.3.", "film's_making": "The film is modelled by 7 cubic, periodic and stoichiometric cells of 153 atoms, with no surface and no hydrogen of their own. A learned potential cooled each from a melt, at 30 K/ps from 1,900 to 700 K, at no pressure. Most compositions were cooled more slowly, but those like this one then tend to crystallise. 3 more of this film's cells were dropped for beginning to crystallise. r²SCAN relaxed the cells to zero pressure, though a cube keeps a shear stress of about 1 GPa, and aged them: it put a vacancy (neutral, and +2) or a proton at each O, or a hydride beside each metal atom, relaxed, undid that and relaxed again, and kept any form that was over 0.04 eV lower with no O–O or metal–metal bond. A wider search can still find lower ones. A sputtered or ALD film isn't made so, and its structure may differ.", "known_errors": "An initial-state shift can have the wrong sign beside a defect: in our first 450 or so defects, r²SCAN's hole added 0.4 to 1.0 eV at a hydroxyl, and took 0.3 to 1.0 eV from a metal with trapped electrons, 0.2 ± 0.1 from a hydride's metal and 0.1 ± 0.2 from an O beside a vacancy. Beside a charged defect that was alone, with no free carriers, the shifts would be roughly 0.2 eV higher for each positive charge and lower for each negative one, which can be 100% of them, and that isn't added. The few drawn atoms leave the zero of the shifts with a hole unsure by about 0.04 eV, or 8% of a shift of 0.5 eV. In five defects' cells, a cutoff of 600 eV or four k-points moved r²SCAN's shifts by at most 0.01 eV, or 2% of their mean size. Between gases, such shifts were within about 5% of those of PySCF with all electrons, though each metal had only two or three gases. No larger cell was tried, and no second code has repeated a film.", "lab_check": "Against hydroxyls' measured O 1s shifts in eight crystalline hydroxides and oxyhydroxides, r²SCAN's were 14% (0.16 eV) off on average, mostly too small, which passes our bar of 25%. LAK's and HSE06's were 12% off. In amorphous InGaZnO₄, ZnGa₂O₄ and ZnAl₂O₄, seven separations of O 1s from a metal's line, less the same in that metal's own oxide, were 92% (0.23 eV) off in r²SCAN, which misses that bar, though the sources themselves scatter by 0.1 to 0.3 eV. The shifts of metal–metal bonds in GaSe and InSe had the right sign and were 33% too small, but are too few for a test. No shift at a vacancy or a hydride was checked.", "series": "XPS shifts: single H atoms in oxygen vacancies in amorphous In–Zn oxide (In:Zn = 1:3)", "cell": {"name": "cell 5, site 138", "atoms_with_no_defect": "In18 Zn54 O81", "side_Å": 12.4, "film's_density_g/cm³": 6.03}, "charge": "+1", "hydrogen_is": "H on metal", "metals_about_the_vacant_site_in_the_perfect_film": "In3Zn", "atoms_within_4_Å_of_the_defect_or_described_below,_by_their_numbers_in_this_cell,_xyz_in_Å": "the vacant site: 0.09 0.03 0.30; H 152: 0.00 0.00 0.00; In 1: -1.67 0.09 -0.67; O 147: 1.05 0.21 2.12; In 10: 1.26 0.58 -1.56; O 73: -0.56 1.66 -1.91; O 101: 0.44 -2.39 -0.94; Zn 55: 1.29 -1.74 1.79; In 12: -0.07 2.01 2.12; O 142: 2.68 1.63 -0.45; O 91: -1.98 1.08 2.42; O 123: -2.05 -1.37 -2.11; O 139: -3.23 -0.93 0.46; O 74: 2.84 -0.83 -1.71; O 104: -1.05 3.28 0.82; In 6: 2.98 1.20 2.00; O 109: -3.09 1.68 -0.77; O 106: 0.70 -0.17 -3.55; In 16: -0.16 -2.13 -2.96; O 85: 2.74 -2.60 0.97; O 77: 1.88 3.02 1.92; O 116: -1.25 -3.31 1.68; Zn 69: -0.40 -3.86 -0.08; Zn 64: 1.05 -0.23 4.11; O 148: 0.65 -2.10 3.61; In 8: 2.48 -2.85 -1.28", "atoms": [{"line": "O 1s of atom 147", "is": "the most changed O within 4 Å", "neighbours_(and_how_many_O_each_metal_has)": "Zn at 2.00 Å (3 O), Zn at 2.04 Å (4 O), In at 2.12 Å (5 O), In at 2.17 Å (6 O)", "from_the_defect_Å": 2.07, "in_the_perfect_film": "Zn at 1.92 Å (4 O), Zn at 1.98 Å (4 O), In at 2.05 Å (6 O), In at 2.10 Å (5 O)", "moved_from_there_Å": 0.42, "initial-state_shift_in_r²SCAN_eV": 0.27, "of_which_the_change_from_the_perfect_film_eV": 0.52, "shift_with_the_hole_eV": {"r²SCAN": 0.21, "LAK": 0.21, "HSE06": 0.27}}, {"line": "In 3d of atom 1", "is": "the nearest metal to an H on metal", "neighbours": "O at 2.08, 2.13, 2.18 and 2.29 Å; H at 1.81 Å; nearest metal In at 3.09 Å", "from_the_defect_Å": 1.81, "in_the_perfect_film": "O at 2.08, 2.08, 2.14, 2.17 and 2.24 Å; nearest metal In at 3.06 Å", "moved_from_there_Å": 0.07, "initial-state_shift_in_r²SCAN_eV": 0.37, "of_which_the_change_from_the_perfect_film_eV": 0.39, "shift_with_the_hole_eV": {"r²SCAN": 0.18, "LAK": 0.18, "HSE06": 0.18}}], "other_atoms_within_4_Å": {"columns": "the atom (and its neighbours), its distance from the defect in Å, its initial-state shift in r²SCAN, and the change in that from the perfect film, in eV", "rows": ["In 10 (4 O and 1 H, was 5 O) 2.09 0.70 0.63", "O 73 (In2Zn2) 2.59 -0.12 0.16", "O 101 (In2Zn) 2.60 -0.41 0.05", "Zn 55 (3 O, was 4 O) 2.61 0.73 0.53", "In 12 (5 O, was 6 O) 2.69 0.16 0.17", "O 142 (In3Zn, was In2Zn2) 3.13 -0.02 0.02", "O 91 (In2Zn2) 3.14 0.01 0.05", "O 123 (In2Zn2) 3.24 -0.14 0.01", "O 139 (In2Zn2) 3.39 0.08 0.03", "O 74 (In3) 3.42 -0.34 0.18", "O 104 (In2Zn) 3.48 -0.25 0.03", "In 6 (6 O, was 5 O) 3.56 -0.04 0.07", "O 109 (In3Zn) 3.60 0.12 0.03", "O 106 (In2Zn2) 3.63 0.29 0.11", "In 16 (5 O) 3.64 -0.08 0.06", "O 85 (InZn3) 3.80 -0.03 0.17", "O 77 (In2Zn2) 3.84 0.09 -0.08", "O 116 (InZn3) 3.86 -0.06 0.05", "Zn 69 (4 O) 3.88 -0.09 0.05", "Zn 64 (4 O) 3.95 0.17 0.30", "O 148 (Zn4) 3.98 0.11 0.35", "In 8 (6 O) 3.99 -0.46 0.11"]}, "initial-state_shifts_in_r²SCAN_of_the_cell's_80_O": {"mean_change_from_the_perfect_film_of_the_15_within_4_Å_eV": 0.11, "greatest_eV": {"here": 0.87, "at_the_same_sites_in_the_perfect_film": 0.92}, "number_over_+0.8_eV": {"here": 1, "at_the_same_sites_in_the_perfect_film": 1}}, "rough_addition_to_the_shifts_beside_the_defect_if_it_were_alone,_with_no_background_or_free_carriers,_as_a_point_charge_in_the_film's_calculated_static_permittivity_eV": 0.2, "mean_seconds_for_one_hole_on_16_vCPUs,_with_the_last_two_starting_from_r²SCAN's_orbitals": {"the start in PBEsol": 154, "r²SCAN": 244, "LAK": 352, "HSE06": 1659}, "run_times": ["r²SCAN ground state, with core levels and field gradients, in VASP, 2 runs (153 atoms): 507 to 571 s each on 16 vCPUs (AMD EPYC, Intel Xeon).", "single points with a core hole in r²SCAN, then LAK, then HSE06, in VASP, 2 runs (153 atoms): 2,281 to 2,539 s each on 16 vCPUs (AMD EPYC, Intel Xeon).", "LAK ground state, with core levels and field gradients, in VASP (153 atoms): 769 s on 16 vCPUs (AMD EPYC).", "HSE06 ground state, with core levels and field gradients, in VASP (153 atoms): 2,661 s on 16 vCPUs (AMD EPYC)."]}